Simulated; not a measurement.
{"formula": "Fe6Ni5Rh", "space_group": "Cmmm", "property": "electric field gradients and quadrupole couplings", "method": {"name": "r²SCAN", "program": "our DFT code", "known_error": "In our tests on 74 crystals, none a known magnet or with a U, 83 quadrupole couplings lay typically 10% from the measured ones, but small ones can be far off, and in four salts with nearly degenerate d orbitals Fe's Mössbauer splittings were mostly 1.6 to 3 times too large."}, "notes": ["The gradients are for atoms at rest. Vzz is the tensor's principal value of largest size. A coupling is the size of eQVzz/h, for the isotope's tabulated quadrupole moment Q (Stone, IAEA, INDC(NDS)-0833, 2021). A site's number counts its element's sites in the structure's order.", "The gradients are those of the magnetic state, whose order, uneven filling of the orbitals or slight distortion can give a site a gradient or an asymmetry that the structure's symmetry forbids. Where it makes a site's atoms differ, the largest is given. An NQR line leaves out the hyperfine field of that order, which would split it.", "The remaining notes are on the crystal's structure and ground state.", "r²SCAN puts the magnetic metals Cr, Fe and Co too low in energy beside many of their compounds, so one that has been made can seem unstable, most of all where that element is among its competing phases.", "r²SCAN can give a metal moments that are too large, or that the real one lacks, and can choose the wrong order."], "caution": "Some of these results are doubtful; see the notes after them.", "values": {"sites": {"Fe1": {"Vzz_1e21_V_per_m2": -1.92, "asymmetry": 0.87}, "Fe2": {"Vzz_1e21_V_per_m2": 2.79, "asymmetry": 0.34}, "Ni1": {"Vzz_1e21_V_per_m2": -1.4, "asymmetry": 0.4, "Vzz_axis": "along c", "isotope": "61Ni", "quadrupole_coupling_size_MHz": 5.47, "highest_NQR_line_MHz": 2.8}, "Ni2": {"Vzz_1e21_V_per_m2": -1.13, "asymmetry": 0.2, "Vzz_axis": "along c", "isotope": "61Ni", "quadrupole_coupling_size_MHz": 4.42, "highest_NQR_line_MHz": 2.23}, "Ni3": {"Vzz_1e21_V_per_m2": 1.38, "asymmetry": 0.05, "Vzz_axis": "along c", "isotope": "61Ni", "quadrupole_coupling_size_MHz": 5.41, "highest_NQR_line_MHz": 2.7}, "Rh": {"Vzz_1e21_V_per_m2": 1.06, "asymmetry": 0.45}}}, "structure": {"cell": {"a": 3.611, "b": 10.838, "c": 7.071}, "sites": [["Fe", "4k", 0, 0, 0.243], ["Fe", "8n", 0, 0.3309, 0.2465], ["Ni", "2b", 0.5, 0, 0], ["Ni", "4i", 0, 0.1667, 0], ["Ni", "4j", 0, 0.1708, 0.5], ["Rh", "2c", 0.5, 0, 0.5]], "relaxed_in": "r²SCAN", "starting_structure": "a calculated one from the Alexandria database"}, "ground_state": {"method": "r²SCAN", "program": "our DFT code", "energy_above_hull_meV_per_atom": 35, "magnetic_order": "ferromagnetic"}, "notes_on_the_results": {"notes": ["By Löwdin's projections, Ni1's d orbitals hold 8.81 electrons, and dxy + dx²−y² − (dxz + dyz)/2 − dz² is −0.05, with z along the axis of Vzz; Ni2's d orbitals hold 8.81 electrons, and dxy + dx²−y² − (dxz + dyz)/2 − dz² is −0.03, with z along the axis of Vzz; Ni3's d orbitals hold 8.82 electrons, and dxy + dx²−y² − (dxz + dyz)/2 − dz² is 0.00, with z along the axis of Vzz. These counts move charge from anions to cations, so they compare only between sites with like neighbours, and to about 0.03 electron. A positive imbalance makes Vzz more positive, but uneven p orbitals, which aren't counted, often outweigh it.", "The gradient at Ni1, Ni2 and Ni3 is less sure than the known error says. In our repeats of gradients over 0.3 × 10²¹ V/m² that passed our other checks, our DFT code's and VASP's sizes differed by over a quarter at 17 of 48 sites of Ni and 12 of 44 of Ir, against 4% of all others.", "At Fe1, Fe2 and Rh, a coarser mesh of k-points may change the gradient by up to a quarter, or by 0.04 × 10²¹ V/m² where it is small.", "Where the asymmetry is near 1, Vzz's sign and axis say little."]}, "run_times": {"this_property": ["Our DFT code, r²SCAN single point with electric field gradients, 2 runs (12 atoms, spin-polarised): 66 s (750 k-points) and 86 s (1,296 k-points) on 16 vCPUs (AMD EPYC).", "Our DFT code, r²SCAN single point (12 atoms, 750 k-points, spin-polarised): 72 s on 16 vCPUs (AMD EPYC).", "Together these used 60 vCPU-minutes."]}}